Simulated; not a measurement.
{"formula": "K4SrP2S8", "space_group": "Ibam", "property": "refractive index and optical absorption", "method": {"name": "r²SCAN+rVV10 by independent particles, moved to HSE06's gap, without excitons, local fields, phonons or spin–orbit coupling", "program": "dft", "known_error": "In our tests on 54 crystals with direct gaps over 1.2 eV, it missed the refractive index measured below the gap by 3% on average, while Abbe numbers were about a quarter too high, and absorption near the edge was often only half the measured."}, "notes": ["Coordinates of k are in the reciprocal axes of the conventional cell.", "The remaining notes are on the crystal's structure and ground state.", "The gap in r²SCAN+rVV10 is typically 20 to 30% too narrow, by our tests."], "values": {"refractive_index_at_long_wavelengths": 2.01, "electronic_permittivity": 4.05, "refractive_index_at_589_nm": 2.08, "refractive_index_at_589_nm_by_polarisation": {"along a": 2.06, "along b": 2.11, "along c": 2.06}, "birefringence_at_long_wavelengths": 0.043, "birefringence_at_589_nm": 0.055, "abbe_number": 22, "onset_of_direct_absorption_at_1_per_μm_eV": 4.16, "onset_above_band_gap_eV": 0.13, "onset_of_direct_absorption_at_10_per_μm_eV": 4.43, "direct_absorption_at_589_nm_per_μm": 0, "efficiency_of_an_ideal_solar_cell_0.5_μm_thick_by_direct_absorption_percent": 0.0}, "structure": {"cell": {"a": 8.764, "b": 18.059, "c": 9.697}, "sites": [["K", "8g", 0, 0.244, 0.25], ["K", "8j", 0.1246, 0.4179, 0], ["Sr", "4a", 0, 0, 0.25], ["P", "8j", 0.207, 0.1298, 0], ["S", "8j", 0.0233, 0.8932, 0], ["S", "8j", 0.2468, 0.2405, 0], ["S", "16k", 0.1987, 0.4185, 0.3299]], "relaxed_in": "r²SCAN+rVV10", "starting_structure": "a guess, made by putting other elements into another crystal's structure, and relaxing or resizing it with learned potentials"}, "ground_state": {"method": "r²SCAN+rVV10", "program": "dft", "energy_above_hull_meV_per_atom": 0, "magnetic_order": "none"}, "notes_on_the_results": {"notes": ["Every transition is moved up by 0.74 eV, which makes the least direct gap 4.09 eV, as in HSE06. The band gap in HSE06 is 4.04 eV, and without phonons nothing is absorbed between the two.", "The transition across r²SCAN+rVV10's least direct gap, at a point near k = (0, 0.22, 0), is weak: its Kane energy 2|p|²/m is 0.01 eV, as a mean over polarisations (0.00 along a, 0.00 along b and 0.04 along c). The first transition at that point whose mean Kane energy is 1 eV or more lies 1.09 eV higher.", "Some polarisation reaches 1 per μm at 4.14 eV, and at 4.24 eV all of them do, a spread of 0.10 eV. By axis, it is first reached at 4.24 eV along a, 4.14 eV along b and 4.16 eV along c.", "Up to 11 eV, the mean ε₂, smoothed by 0.1 eV, has peaks of 6.3 at 7.7 eV and 6.7 at 8.8 eV.", "The onsets share the error of HSE06's gap. In our tests on crystals other than halides to which it gave 4 to 6 eV, HSE06 missed 14 measured band gaps by 0.4 eV on average, nearly always too narrow, and 28 edges of absorption by as much, either way."]}, "run_times": {"this_property": ["HSE06 single point with band energies (30 atoms, 9 k-points, bands at 8 k-points): 52 s on 16 vCPUs (Intel Xeon).", "r²SCAN+rVV10 single point with independent-particle optics (30 atoms, 32 k-points, 253 bands, k·p interpolation between the k-points): 1.7 min on 16 vCPUs (Intel Xeon).", "r²SCAN+rVV10 single point with independent-particle optics (30 atoms, 32 k-points, 1 k-point for the optics, 71 empty bands): 30 s on 16 vCPUs (Intel Xeon).", "Together these used 49 vCPU-minutes."]}}